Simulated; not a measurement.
{"formula": "KCoF4", "space_group": "Cmcm", "property": "altermagnetism and spin splitting", "method": {"name": "r²SCAN+U (U = 2.3 eV on Co)", "program": "dft", "known_error": "Its classing of a given order agreed with a second analysis for all 137 antiferromagnets in our tests, so it is as sure as the calculated order and structure."}, "notes": ["The remaining notes are on the crystal's structure and ground state.", "In our tests on five chlorides and bromides, the gap in r²SCAN with a U was up to 1.5 eV too narrow. We have tested no fluoride, whose gap may be several eV too narrow.", "r²SCAN+U can choose the wrong magnetic order, or give one to a crystal that really has none."], "values": {"is_altermagnet": false, "largest_spin_moment_within_a_sphere_μB": 3.08, "best_other_order_less_best_altermagnet_meV_per_magnetic_atom": -62}, "structure": {"cell": {"a": 3.953, "b": 11.684, "c": 7.676}, "sites": [["K", "4c", 0, 0.2762, 0.25], ["Co", "4a", 0, 0, 0], ["F", "4b", 0, 0.5, 0], ["F", "4c", 0, 0.0378, 0.25], ["F", "8f", 0, 0.153, 0.5484]], "relaxed_in": "r²SCAN+U (U = 2.3 eV on Co)", "starting_structure": "a calculated one, made by putting other elements into a structure from the Materials Project or the Crystallography Open Database and relaxing it with the learned potential PET-OMat"}, "ground_state": {"method": "r²SCAN+U", "program": "dft", "energy_above_hull_meV_per_atom": 9, "magnetic_order": "antiferromagnetic"}, "notes_on_the_results": {"notes": ["In the calculated order, spins are opposed in all of the Co–Co pairs at 3.84 Å and in all at 3.95 Å. The real crystal's pattern can be another.", "It isn't an altermagnet, since a translation takes one spin's atoms to the other's, which makes the two spins' bands the same at every k-point. Of the orders that were searched, the best altermagnet lies 62 meV per Co higher. That compares the best order of each sort on the structure and k-points of the search's rougher runs, and so leaves out what each gains by relaxing.", "The remaining notes are on the crystal's structure and ground state.", "The crystal lies 9 meV per atom above another structure of this formula, one built by analogy with a form of KMnF₄, in space group Pbcm."]}}